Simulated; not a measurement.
{"property": "binding energies and charge levels of a defect pair", "host": "wurtzite GaN", "formula": "GaN", "space_group": "P6_3mc", "defect": "Mg on a site of Ga next to S on a site of N", "symbol": "Mg_Ga–S_N", "method": "The defects' values and the gaps are calculated by DFT, and not measured. The main ones are the hybrid HSE06's, with r²SCAN's beside them where those were obtained. The program is the DFT code, a plane-wave PAW code, at 420 eV, with one mean-value k-point in each supercell. In every functional the cell is held at r²SCAN's lattice, and the host's sites and the distances between them are r²SCAN's. At each charge r²SCAN relaxed many starts in the small cell (sites, bonds made or broken, spins and random moves), and the best of those in the main cell. HSE06 then relaxed the best few at the charges that might be stable, with further starts where a carrier might settle on one atom. Charged cells have Kumagai and Oba's correction (Phys. Rev. B 89, 195205), by our own code, with the static permittivity. Band edges are the perfect crystal's in the same functional, a hybrid's from a coarse mesh plus r²SCAN's change to a fine one, and they aren't shifted to the measured gap. As a check of the size, r²SCAN's lowest structures were relaxed again in the large cell. There is no spin–orbit coupling, dispersion term or vibrational energy. Each run's spin is collinear and fixed. Open shells with no net spin were tried only on dangling bonds in a covalent crystal, or where some moments had turned over by themselves. Holes on separate anions were mostly tried only with parallel spins, so their net spin is undecided.", "known_error": "Against 60 measured levels of pairs, most of them in Si and none a deep one in an oxide, this method's HSE06 missed by 0.09 eV on average and by at most 0.42, so close levels or spins may be in the wrong order, and 14 of the 60 came out metastable or at or beyond a band's edge. Against 18 measured binding energies HSE06 missed by 0.21 eV on average and by at most 0.74, nearly always binding too strongly. Other functionals' values weren't checked against measurements. Levels in wide-gap oxides and nitrides are probably less sure, since they move with the share of exact exchange. The large cell moved about 95% of r²SCAN's levels and bindings by 0.09 eV or less, though it tends to move a layered host's further. Searching 61 defects again, with three times the random moves, found a lower state in HSE06 for 5 of them, by 0.2 to 0.5 eV, and at 7 of 183 stable charges.", "definitions": "The two parts are nearest neighbours of their kinds of site, and an interstitial lies beside its partner or on an atom beside it. A binding energy is the separate parts' energy less the pair's, so it's positive where they attract. At a fixed charge the parts share it in the cheapest way that their counted states allow, which may leave a hole (h⁺) or an electron (e⁻) to the crystal. At a given Fermi level each has its own stable charge, and electrons come and go at that level. A neutral defect is the lowest of its neutral state and its charged ones with their carriers given to the crystal, at the band's edge or self-trapped. Each charge has the lowest sites, shape and spin that were found for it, so a level may join states on unlike sites. Levels are thermodynamic. Stable charges, structures and unlabelled values are HSE06's. A level at or just beyond an edge is of a localised state, and may lie inside the real gap, above all where HSE06's is too narrow. Another functional's values are for the same charges, from its own valence band, and may lie outside its own gap. They're left out where no such state was obtained in it, or its lowest isn't counted. A state isn't counted if a carrier has over 30% of its weight spread on the far half of the atoms, so shallow, hydrogen-like levels are missing, and such a donor or acceptor shows as charged across the gap. Nor is one in which the host breaks down at an extreme charge, by joining its anions with more holes than the parts bring or by further atoms leaving their sites, though most that have a milder charge's shape do count, as do most pairs with v_O at +2. Such states weren't searched in full. A state's energy is its cell's less the perfect cell's, with its electrons exchanged at the valence band's top and no reservoir for its atoms. Its nearest atoms are in Å from its middle. An atom's moment is the spin in its share of the cell, which can be a neighbour's dangling bond's. A small v is a vacancy.", "notes_with_values_in_HSE06_unless_they_name_another_method": [], "band_gap_eV": {"HSE06": 3.2, "r2SCAN": 2.35}, "binding_energies": {"at_fixed_charge": [{"reaction": "Mg_Ga(-1) + S_N(+1) → Mg_Ga–S_N(0)", "binding_eV": {"HSE06": 0.64, "r2SCAN": 0.63, "r2SCAN_in_the_large_cell": 0.63}}], "by_fermi_level_in_HSE06": [{"fermi_level": "the valence band's top", "reaction": "Mg_Ga(0) + S_N(+1) + e⁻ → Mg_Ga–S_N(0)", "binding_eV": {"HSE06": 0.51}}, {"fermi_level": "mid-gap", "reaction": "Mg_Ga(-1) + S_N(+1) → Mg_Ga–S_N(0)", "binding_eV": {"HSE06": 0.64}}, {"fermi_level": "the conduction band's bottom", "reaction": "Mg_Ga(-1) + S_N(+1) → Mg_Ga–S_N(0)", "binding_eV": {"HSE06": 0.64}}], "between_neutral_defects_in_HSE06": {"binding_eV": {"HSE06": 3.71}, "with_their_carriers_in_the_crystal": ["S_N(+1)"]}, "further_apart_in_r2SCAN": {"charge": 0, "about": "Some pairings beyond nearest neighbours, on the nearest pair's kinds of site, each relaxed once at its spin, with no search. A negative energy means that it's bound more strongly.", "pairings": [{"sites_apart_Å": 3.23, "energy_above_the_nearest_pair_eV": {"r2SCAN": 0.06}}, {"sites_apart_Å": 3.73, "energy_above_the_nearest_pair_eV": {"r2SCAN": 0.2}}, {"sites_apart_Å": 3.74, "energy_above_the_nearest_pair_eV": {"r2SCAN": 0.23}}, {"sites_apart_Å": 4.54, "energy_above_the_nearest_pair_eV": {"r2SCAN": 0.29}}]}}, "stable_charges_in_HSE06": [0], "charge_transition_levels": [], "parts_alone": {"Mg_Ga": {"stable_charges_in_HSE06": [0, -1], "charge_transition_levels": [{"transition": "(0/-1)", "above_valence_band_eV": {"HSE06": 0.13}, "below_conduction_band_in_HSE06_eV": 3.07}]}, "S_N": {"stable_charges_in_HSE06": [1], "charge_transition_levels": []}}, "states": [{"method": "HSE06", "charge": 2, "stable_for_fermi_levels_eV": null, "net_spin_μB": 0, "structure": "One S lies 0.61 Å from a 4-fold site of N, with 1 N at 1.84 Å, 3 Ga at 2.25 to 2.53 Å and 1 Mg at 2.45 Å. One Mg lies 0.91 Å from a 4-fold site of Ga, with 4 N at 1.96 to 2.24 Å, 1 S at 2.45 Å and 2 Ga at 2.63 Å. Those two atoms are 2.45 Å apart. Of the host's other atoms, these have drawn apart: Ga–N from 1.95 to 3.13 Å.", "energy_eV": {"HSE06": 1342.234}, "of_which_Kumagai_Oba_correction_eV": 0.653}, {"method": "HSE06", "charge": 1, "stable_for_fermi_levels_eV": null, "net_spin_μB": 1, "structure": "One S lies on a 4-fold site of N, with 3 Ga at 2.24 to 2.26 Å and 1 Mg at 2.37 Å. One Mg lies 0.53 Å from a 4-fold site of Ga, with 3 N at 1.98 to 2.08 Å and 1 S at 2.37 Å. Those two atoms are 2.37 Å apart. Its largest moments, in μB, are 0.48 on N.", "energy_eV": {"HSE06": 1341.17}, "of_which_Kumagai_Oba_correction_eV": 0.176}, {"method": "HSE06", "charge": 0, "stable_for_fermi_levels_eV": [0.0, 3.2], "net_spin_μB": 0, "structure": "One S lies on a 4-fold site of N, with 3 Ga at 2.24 Å and 1 Mg at 2.36 Å. One Mg lies 0.47 Å from a 4-fold site of Ga, with 3 N at 2.00 Å and 1 S at 2.36 Å. Those two atoms are 2.36 Å apart.", "energy_eV": {"HSE06": 1341.003}, "of_which_Kumagai_Oba_correction_eV": 0, "nearest_atoms": ["S 0.00 0.00 1.18", "Mg 0.00 0.00 -1.18", "N -1.72 -0.99 -1.42", "N 0.00 1.98 -1.42", "N 1.72 -0.99 -1.42", "Ga -1.82 -1.04 1.96", "Ga 0.00 2.09 1.97", "Ga 1.81 -1.04 1.97", "N 0.00 0.00 -3.89"], "next_state_found": {"method": "HSE06", "higher_by_eV": {"HSE06": 0.08}, "net_spin_μB": 0, "structure": "One Mg lies 0.36 Å from a 4-fold site of Ga, with 3 N at 1.99 to 2.00 Å and 1 S at 2.32 Å. One S lies on a 4-fold site of N, with 3 Ga at 2.23 to 2.25 Å and 1 Mg at 2.32 Å. Those two atoms are 2.32 Å apart."}}], "search": {"charges_tried": [-2, -1, 0, 1, 2], "r2SCAN_relaxations_in_the_small_cell": 266, "r2SCAN_relaxations_in_the_main_cell": 10, "HSE06_relaxations": 6}, "host_crystal": {"lattice": "relaxed in r²SCAN", "primitive_cell_Å": ["3.1830 0.0000 0.0000", "-1.5915 2.7566 0.0000", "0.0000 0.0000 5.1833"], "atoms_Å": ["Ga 0.0000 1.8377 0.0001", "Ga 1.5915 0.9189 2.5917", "N 0.0000 1.8377 1.9530", "N 1.5915 0.9189 4.5447"], "static_permittivity_in_r2SCAN_xx_yy_zz": [9.6, 9.6, 10.6], "supercells": {"small": {"atoms": 72, "nearest_image_Å": 9.9}, "main": {"atoms": 156, "nearest_image_Å": 12.6, "matrix": [[3, -1, 1], [-2, -3, 2], [1, -2, -2]], "k_point": [0.23, 0.27, 0.25]}, "large": {"atoms": 312, "nearest_image_Å": 16.4}}}, "run_times": ["search of many r²SCAN relaxations, four at a time, in the small cell, 9 runs (72 atoms): 372 to 1,091 s each on 16 vCPUs (AMD EPYC).", "r²SCAN relaxation, in the main cell, 16 runs: 49 to 247 s each on 8 vCPUs (AMD EPYC).", "HSE06 band edges, in the primitive cell (4 atoms): 11 s on 32 vCPUs (AMD EPYC).", "r²SCAN band edges, in the primitive cell, 2 runs (4 atoms): 6 to 9 s each on 32 vCPUs (AMD EPYC).", "HSE06 relaxation, in the main cell, 7 runs: 6 to 16 s each on one H100.", "r²SCAN relaxation, in the large cell: 58 s on 32 vCPUs (AMD EPYC).", "r²SCAN relaxation, in the large cell: 6 s on one H100."]}